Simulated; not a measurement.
{"formula": "CsAg3ZrTe4", "space_group": "P2_1/m", "property": "relaxed structure and formation energy", "method": {"name": "r²SCAN+rVV10", "program": "dft"}, "notes": ["A learned potential took the relaxation's first steps, and DFT finished it. No distortion of lower symmetry was looked for, except any that an order of spins or orbitals brings, so the crystal may be unstable against one.", "The values with spin–orbit coupling rest on a further run, with no atom moved. All the others leave it out.", "The hull is built from a list of measured and predicted phases of these elements, in the same method. Most of those were relaxed by a learned potential and then loosely by DFT, which in a few left the potential's cell as it was.", "In our tests the cohesive energies of 22 transition metals missed by 0.4 eV per atom on average, and a compound carries its elements' errors in proportion.", "A label such as Ag1 counts that element's sites, in the structure's order.", "The formation energy is relative to bcc Cs, fcc Ag, ω-Zr (lower in r²SCAN+rVV10 than its usual form) and trigonal Te.", "Our list of phases has no other structure of this formula, so none was compared.", "r²SCAN+rVV10 puts Cu's and Ag's filled d levels too high, so such a compound's gap is typically 0.6 to 1.1 eV too narrow, and can close."], "values": {"formation_energy_eV_per_atom": -0.657, "energy_above_hull_meV_per_atom": 16, "cohesive_energy_eV_per_atom": 3.58, "band_gap_eV": 1.41, "gap_is_direct": false, "least_direct_gap_eV": 1.7, "density_g_per_cm3": 5.9, "volume_Å3_per_atom": 33.09, "magnetic_order": "none", "formation_energy_with_spin_orbit_eV_per_atom": -0.652, "band_gap_with_spin_orbit_eV": 1.38, "least_direct_gap_with_spin_orbit_eV": 1.67, "dimensions_of_bonding": 3, "is_polar": false, "nearest_neighbours_Å": {"Zr–Te": 2.69, "Ag–Te": 2.79, "Ag–Ag": 2.82, "Cs–Te": 3.87}, "neighbours": {"Cs": "11 Te at 3.87 to 4.61 Å, 1 Zr at 4.58 Å and 1 Ag at 4.61 Å", "Ag1": "4 Te (1 at 2.79, 2 at 2.87 and 1 at 2.96 Å), 2 Ag at 2.91 Å and 2 Zr at 3.30 and 3.32 Å [AgTe₄ tetrahedron, angles 104 to 118°]", "Ag2": "2 Ag at 2.82 and 2.91 Å, 4 Te (1 at 2.83, 2 at 2.87 and 1 at 2.90 Å) and 1 Zr at 3.25 Å [AgTe₄, with angles of 96 to 121°]", "Zr": "4 Te (1 at 2.69, 2 at 2.77 and 1 at 2.81 Å) and 4 Ag (2 at 3.25, 1 at 3.30 and 1 at 3.32 Å) [ZrTe₄ tetrahedron]", "Te1": "1 Zr at 2.69 Å, 1 Ag at 2.79 Å (Zr–Te–Ag 74°) and 4 Cs (1 at 3.87, 1 at 3.96 and 2 at 4.28 Å)", "Te2": "1 Zr at 2.81 Å, 5 Ag (2 at 2.87, 2 at 2.90 and 1 at 2.96 Å) and 1 Cs at 3.91 Å", "Te3": "1 Zr at 2.77 Å, 3 Ag (1 at 2.83 and 2 at 2.87 Å) and 3 Cs (2 at 4.18 and 1 at 4.61 Å)"}, "lowest_mixture_of_other_formulas": [{"formula": "CsAg5Te3", "space_group": "P4_2/mnm", "share_of_atoms": 0.5, "formation_energy_eV_per_atom": -0.35, "structure_is_from": "the Materials Project"}, {"formula": "ZrTe2", "space_group": "P-3m1", "share_of_atoms": 0.25, "formation_energy_eV_per_atom": -1.057, "structure_is_from": "the Materials Project"}, {"formula": "Cs2Ag2ZrTe4", "space_group": "C222", "share_of_atoms": 0.25, "formation_energy_eV_per_atom": -0.937, "structure_is_from": "the Materials Project"}], "energy_above_that_mixture_meV_per_atom": 16}, "structure": {"cell": {"a": 6.612, "b": 8.537, "c": 11.039, "beta": 107.06}, "sites": [["Cs", "2e", 0.1821, 0.25, 0.3853], ["Ag", "2e", 0.1432, 0.25, 0.7956], ["Ag", "4f", 0.2889, 0.0226, -0.0006], ["Zr", "2e", 0.6409, 0.25, 0.7871], ["Te", "2e", 0.7873, 0.25, 0.5836], ["Te", "2e", 0.9721, 0.25, 0.0151], ["Te", "4f", 0.3914, 0.5155, 0.7655]], "relaxed_in": "r²SCAN+rVV10", "before_relaxation": {"source": "a calculated one from the Open Quantum Materials Database", "space_group": "P2_1/m", "cell": {"a": 6.667, "b": 8.603, "c": 11.06, "beta": 106.67}, "sites": [["Cs", "2e", 0.1825, 0.25, 0.3853], ["Ag", "2e", 0.1397, 0.25, 0.7914], ["Ag", "4f", 0.288, 0.0205, 0.0012], ["Zr", "2e", 0.64, 0.25, 0.787], ["Te", "2e", 0.7838, 0.25, 0.5812], ["Te", "2e", 0.972, 0.25, 0.0136], ["Te", "4f", 0.3907, 0.5149, 0.7647]]}}, "notes_on_the_results": {"notes": ["Through its 4 Te, Ag1 shares edges with 2 Ag and 2 Zr, and corners with 4 Ag (Ag–Te–Ag 102 to 109°). Through its 4 Te, Ag2 shares edges with 3 Ag and 1 Zr, and corners with 6 Ag (Ag–Te–Ag 84 to 166°) and 2 Zr. Through its 4 Te, Zr shares edges with 4 Ag, and corners with 4 Ag. That count leaves out Cs.", "No moments survive from a start with parallel spins.", "The band gap is indirect, from a point near k = (0.44, 0, 0.28) to the zone-boundary point k = (0, 0, 0.5). The least direct gap lies at a point near k = (0.44, 0, 0.16). Here k is in the reciprocal axes of the conventional cell."], "on_the_method": {"known_error": "On compounds with a large volume per atom in our tests, it missed measured formation enthalpies by 0.06 eV per atom and volumes by 1.7% on average. Its competing phases and elements may have used any of our builds. Put on one zero, their energies agreed within 0.13 meV per atom in nine of ten, but about one magnetic run in fifty ended in another state."}}, "run_times": {"relaxation_and_ground_state": ["The learned potential PET-MAD, first guess at the structure, which DFT may not use (18 atoms): 21 s on 4 vCPUs (AMD EPYC).", "r²SCAN+rVV10 single point, 2 runs (18 atoms): 24 s (16 k-points, spin-polarised) and 26 s (72 k-points) on 16 vCPUs (Intel Xeon).", "r²SCAN+rVV10 single point (18 atoms, 12 k-points): 24 s on 4 vCPUs (Intel Xeon).", "r²SCAN+rVV10 relaxation (18 atoms, 16 k-points, 7 steps): 17 s on 16 vCPUs (Intel Xeon).", "r²SCAN+rVV10 single point with band energies, 3 runs (18 atoms, 16 k-points): from 28 s (bands at 30 k-points) to 51 s (bands at 69 k-points) on 16 vCPUs (Intel Xeon), summing to 1.8 min.", "r²SCAN+rVV10+SOC single point with band energies (18 atoms, 12 k-points, bands at 16 k-points): 54 s on 16 vCPUs (Intel Xeon).", "Together these used 64 vCPU-minutes."]}}